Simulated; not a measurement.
{"property": "binding energies and charge levels of a defect pair", "host": "hafnon, HfSiO₄", "formula": "HfSiO4", "space_group": "I4_1/amd", "defect": "La on a site of Hf next to Y on a site of Hf", "symbol": "La_Hf–Y_Hf", "method": "The defects' values and the gaps are calculated by DFT, and not measured. The main ones are the hybrid HSE06's, with PBE0's and r²SCAN's beside them where those were obtained. The program is the DFT code, a plane-wave PAW code, at 420 eV, with one mean-value k-point in each supercell. In every functional the cell is held at r²SCAN's lattice, and the host's sites and the distances between them are r²SCAN's. At each charge r²SCAN relaxed many starts in the small cell (sites, bonds made or broken, spins and random moves), and the best of those in the main cell. HSE06 then relaxed the best few at the charges that might be stable, with further starts where a carrier might settle on one atom. PBE0, whose gap is wider, relaxed HSE06's lowest states again. Charged cells have Kumagai and Oba's correction (Phys. Rev. B 89, 195205), by our own code, with the static permittivity. Band edges are the perfect crystal's in the same functional, a hybrid's from a coarse mesh plus r²SCAN's change to a fine one, and they aren't shifted to the measured gap. As a check of the size, r²SCAN's lowest structures were relaxed again in the large cell. There is no spin–orbit coupling, dispersion term or vibrational energy. Each run's spin is collinear and fixed. Open shells with no net spin were tried only on dangling bonds in a covalent crystal, or where some moments had turned over by themselves. Holes on separate anions were mostly tried only with parallel spins, so their net spin is undecided.", "known_error": "Against 60 measured levels of pairs, most of them in Si and none a deep one in an oxide, this method's HSE06 missed by 0.09 eV on average and by at most 0.42, so close levels or spins may be in the wrong order, and 14 of the 60 came out metastable or at or beyond a band's edge. Against 18 measured binding energies HSE06 missed by 0.21 eV on average and by at most 0.74, nearly always binding too strongly. Other functionals' values weren't checked against measurements. Levels in wide-gap oxides and nitrides are probably less sure, since they move with the share of exact exchange. The large cell moved about 95% of r²SCAN's levels and bindings by 0.09 eV or less, though it tends to move a layered host's further. Searching 61 defects again, with three times the random moves, found a lower state in HSE06 for 5 of them, by 0.2 to 0.5 eV, and at 7 of 183 stable charges.", "definitions": "The two parts are nearest neighbours of their kinds of site, and an interstitial lies beside its partner or on an atom beside it. A binding energy is the separate parts' energy less the pair's, so it's positive where they attract. At a fixed charge the parts share it in the cheapest way that their counted states allow, which may leave a hole (h⁺) or an electron (e⁻) to the crystal. At a given Fermi level each has its own stable charge, and electrons come and go at that level. A neutral defect is the lowest of its neutral state and its charged ones with their carriers given to the crystal, at the band's edge or self-trapped. Each charge has the lowest sites, shape and spin that were found for it, so a level may join states on unlike sites. Levels are thermodynamic. Stable charges, structures and unlabelled values are HSE06's. A level at or just beyond an edge is of a localised state, and may lie inside the real gap, above all where HSE06's is too narrow. Another functional's values are for the same charges, from its own valence band, and may lie outside its own gap. They're left out where no such state was obtained in it, or its lowest isn't counted. A state isn't counted if a carrier has over 30% of its weight spread on the far half of the atoms, so shallow, hydrogen-like levels are missing, and such a donor or acceptor shows as charged across the gap. Nor is one in which the host breaks down at an extreme charge, by joining its anions with more holes than the parts bring or by further atoms leaving their sites, though most that have a milder charge's shape do count, as do most pairs with v_O at +2. Such states weren't searched in full. A state's energy is its cell's less the perfect cell's, with its electrons exchanged at the valence band's top and no reservoir for its atoms. Its nearest atoms are in Å from its middle. An atom's moment is the spin in its share of the cell, which can be a neighbour's dangling bond's. A small v is a vacancy.", "notes_with_values_in_HSE06_unless_they_name_another_method": ["Some of these results are doubtful; see the notes after them."], "band_gap_eV": {"HSE06": 7.24, "PBE0": 8.02, "r2SCAN": 6.0}, "binding_energies": {"at_fixed_charge": [{"reaction": "La_Hf(+1) + Y_Hf(0) → La_Hf–Y_Hf(+1)", "binding_eV": {"HSE06": 0.12, "PBE0": 0.12}}, {"reaction": "La_Hf(+1) + Y_Hf(-1) → La_Hf–Y_Hf(0)", "binding_eV": {"HSE06": 0.19, "PBE0": 0.19, "r2SCAN": 0.27}}, {"reaction": "La_Hf(0) + Y_Hf(-1) → La_Hf–Y_Hf(-1)", "binding_eV": {"HSE06": 0.03, "PBE0": 0.02, "r2SCAN": 0.06}}, {"reaction": "La_Hf(-1) + Y_Hf(-1) → La_Hf–Y_Hf(-2)", "binding_eV": {"HSE06": -0.31, "PBE0": -0.31, "r2SCAN": -0.31, "r2SCAN_in_the_large_cell": -0.29}}], "by_fermi_level_in_HSE06": [{"fermi_level": "the valence band's top", "reaction": "La_Hf(+1) + Y_Hf(0) → La_Hf–Y_Hf(+1)", "binding_eV": {"HSE06": 0.12}}, {"fermi_level": "mid-gap", "reaction": "La_Hf(-1) + Y_Hf(-1) → La_Hf–Y_Hf(-2)", "binding_eV": {"HSE06": -0.31}}, {"fermi_level": "the conduction band's bottom", "reaction": "La_Hf(-1) + Y_Hf(-1) → La_Hf–Y_Hf(-2)", "binding_eV": {"HSE06": -0.31}}], "between_neutral_defects_in_HSE06": {"binding_eV": {"HSE06": 0.22}, "with_their_carriers_in_the_crystal": []}}, "stable_charges_in_HSE06": [1, 0, -1, -2], "charge_transition_levels": [{"transition": "(+1/0)", "above_valence_band_eV": {"HSE06": 0.24, "PBE0": 0.62}, "below_conduction_band_in_HSE06_eV": 7.0}, {"transition": "(0/-1)", "above_valence_band_eV": {"HSE06": 0.5, "PBE0": 0.88, "r2SCAN": 0.1}, "below_conduction_band_in_HSE06_eV": 6.74}, {"transition": "(-1/-2)", "above_valence_band_eV": {"HSE06": 0.86, "PBE0": 1.23, "r2SCAN": 0.49, "r2SCAN_in_the_large_cell": 0.5}, "below_conduction_band_in_HSE06_eV": 6.38}], "parts_alone": {"La_Hf": {"stable_charges_in_HSE06": [1, 0, -1], "charge_transition_levels": [{"transition": "(+1/0)", "above_valence_band_eV": {"HSE06": 0.33, "PBE0": 0.71, "r2SCAN": -0.12}, "below_conduction_band_in_HSE06_eV": 6.91}, {"transition": "(0/-1)", "above_valence_band_eV": {"HSE06": 0.52, "PBE0": 0.9, "r2SCAN": 0.12}, "below_conduction_band_in_HSE06_eV": 6.72}]}, "Y_Hf": {"stable_charges_in_HSE06": [0, -1], "charge_transition_levels": [{"transition": "(0/-1)", "above_valence_band_eV": {"HSE06": 0.31, "PBE0": 0.68}, "below_conduction_band_in_HSE06_eV": 6.93}]}}, "states": [{"method": "HSE06", "charge": 2, "stable_for_fermi_levels_eV": null, "net_spin_μB": 4, "structure": "One La lies on an 8-fold site of Hf, with 8 O at 2.30 to 2.55 Å. One Y lies on an 8-fold site of Hf, with 8 O at 2.15 to 2.69 Å. Those two atoms are 3.70 Å apart. Its largest moments, in μB, are 0.58 on O, 0.52 on O, 0.52 on O, 0.49 on O, 0.42 on O and 0.36 on O.", "energy_eV": {"HSE06": 21345.722}, "of_which_Kumagai_Oba_correction_eV": 0.307}, {"method": "HSE06", "charge": 1, "stable_for_fermi_levels_eV": [0.0, 0.24], "net_spin_μB": 3, "structure": "One La lies on an 8-fold site of Hf, with 8 O at 2.30 to 2.55 Å. One Y lies on an 8-fold site of Hf, with 8 O at 2.15 to 2.68 Å. Those two atoms are 3.69 Å apart. Its largest moments, in μB, are 0.57 on O, 0.54 on O, 0.51 on O, 0.36 on O, 0.32 on O and 0.30 on O.", "energy_eV": {"HSE06": 21345.553}, "of_which_Kumagai_Oba_correction_eV": 0.026, "nearest_atoms": ["La -1.68 0.03 0.77", "Y 1.68 -0.03 -0.77", "O 3.81 -0.03 -1.08", "O 1.60 -2.19 -0.34", "O 0.64 -0.06 1.20", "O 1.53 2.16 -0.34", "O -0.47 0.18 -1.47", "O -3.95 -0.02 1.15", "O -1.67 -2.24 0.36", "O 1.45 1.19 -2.73", "O 1.60 -1.31 -2.75", "O -1.70 1.24 2.88", "O -1.68 2.44 0.45", "O -1.70 -1.31 2.82", "O -3.00 -0.02 -1.30", "O 3.06 0.18 1.52", "O 4.79 1.14 2.68", "O -1.95 4.78 -0.01", "O -2.85 6.50 -1.14"]}, {"method": "HSE06", "charge": 0, "stable_for_fermi_levels_eV": [0.24, 0.5], "net_spin_μB": 2, "structure": "One La lies on an 8-fold site of Hf, with 8 O at 2.29 to 2.48 Å. One Y lies on an 8-fold site of Hf, with 8 O at 2.20 to 2.60 Å. Those two atoms are 3.67 Å apart. Its largest moments, in μB, are 0.56 on O, 0.46 on O, 0.37 on O and 0.32 on O.", "energy_eV": {"HSE06": 21345.789}, "of_which_Kumagai_Oba_correction_eV": 0, "nearest_atoms": ["La -1.66 -0.03 0.79", "Y 1.66 0.03 -0.79", "O -0.48 -0.04 -1.27", "O 3.84 0.01 -1.03", "O 1.63 2.19 -0.29", "O 1.63 -2.14 -0.28", "O 0.68 0.02 1.28", "O -3.91 0.01 1.20", "O 1.66 1.29 -2.72", "O -1.65 2.26 0.44", "O 1.69 -1.24 -2.73", "O -1.68 -2.45 0.50", "O -1.62 -1.24 2.93", "O -3.00 0.00 -1.27", "O -1.63 1.30 2.88", "O 2.98 0.02 1.45", "Si 1.64 0.03 -3.72", "O -1.40 -4.79 0.03", "O -0.49 -6.53 -1.10"], "next_state_found": {"method": "HSE06", "higher_by_eV": {"HSE06": 0.06}, "net_spin_μB": 2, "structure": "One La lies on an 8-fold site of Hf, with 8 O at 2.29 to 2.47 Å. One Y lies on an 8-fold site of Hf, with 8 O at 2.20 to 2.59 Å. Those two atoms are 3.68 Å apart. Its largest moments, in μB, are 0.62 on O, 0.45 on O, 0.37 on O and 0.20 on O."}}, {"method": "HSE06", "charge": -1, "stable_for_fermi_levels_eV": [0.5, 0.86], "net_spin_μB": 1, "structure": "One La lies on an 8-fold site of Hf, with 8 O at 2.30 to 2.47 Å. One Y lies on an 8-fold site of Hf, with 8 O at 2.19 to 2.58 Å. Those two atoms are 3.68 Å apart. Its largest moments, in μB, are 0.41 on O and 0.40 on O.", "energy_eV": {"HSE06": 21346.286}, "of_which_Kumagai_Oba_correction_eV": 0.201, "nearest_atoms": ["La -1.66 0.00 0.80", "Y 1.66 0.00 -0.80", "O -0.48 -0.01 -1.28", "O 3.85 0.00 -1.05", "O 1.63 2.17 -0.30", "O 1.64 -2.17 -0.30", "O 0.68 0.01 1.27", "O -3.92 0.00 1.19", "O -1.66 2.28 0.45", "O -1.64 -2.28 0.44", "O 1.67 1.27 -2.73", "O 1.68 -1.26 -2.73", "O -1.63 -1.29 2.90", "O -1.63 1.28 2.90", "O -3.00 0.00 -1.28", "O 2.98 0.00 1.42", "Si 1.64 0.00 -3.72"], "next_state_found": {"method": "HSE06", "higher_by_eV": {"HSE06": 0.05}, "net_spin_μB": 1, "structure": "One La lies on an 8-fold site of Hf, with 8 O at 2.28 to 2.49 Å. One Y lies on an 8-fold site of Hf, with 8 O at 2.16 to 2.40 Å. Those two atoms are 3.71 Å apart. Its largest moments, in μB, are 0.53 on O and 0.10 on O."}}, {"method": "HSE06", "charge": -2, "stable_for_fermi_levels_eV": [0.86, 7.24], "net_spin_μB": 0, "structure": "One La lies on an 8-fold site of Hf, with 8 O at 2.29 to 2.50 Å. One Y lies on an 8-fold site of Hf, with 8 O at 2.21 to 2.47 Å. Those two atoms are 3.62 Å apart.", "energy_eV": {"HSE06": 21347.143}, "of_which_Kumagai_Oba_correction_eV": 0.663, "nearest_atoms": ["La -1.65 0.00 0.74", "Y 1.65 0.00 -0.74", "O -0.47 -0.01 -1.35", "O 3.84 0.00 -1.12", "O 1.62 2.19 -0.35", "O 1.63 -2.19 -0.35", "O 0.57 0.01 1.26", "O -1.66 -2.29 0.39", "O -1.67 2.29 0.39", "O -3.95 -0.01 1.13", "O 1.67 1.27 -2.76", "O 1.67 -1.27 -2.76", "O 3.02 -0.01 1.31", "O -1.68 -1.30 2.85", "O -1.68 1.29 2.85", "O -3.02 0.00 -1.36"]}, {"method": "HSE06", "charge": -3, "stable_for_fermi_levels_eV": null, "net_spin_μB": 1, "structure": "One La lies on an 8-fold site of Hf, with 8 O at 2.29 to 2.52 Å. One Y lies on an 8-fold site of Hf, with 8 O at 2.21 to 2.47 Å. Those two atoms are 3.63 Å apart. Its largest moments, in μB, are 0.61 on Hf.", "energy_eV": {"HSE06": 21354.816}, "of_which_Kumagai_Oba_correction_eV": 1.332}, {"method": "HSE06", "charge": -4, "stable_for_fermi_levels_eV": null, "net_spin_μB": 0, "structure": "One La lies on an 8-fold site of Hf, with 8 O at 2.28 to 2.55 Å and 1 Si at 2.95 Å. One Y lies on an 8-fold site of Hf, with 8 O at 2.21 to 2.49 Å. Those two atoms are 3.61 Å apart. Of the host's other atoms, these have drawn together: Si–Si from 3.61 to 2.38 Å. Of the host's other atoms, these have drawn apart: Si–O from 1.62 to 2.81 Å.", "energy_eV": {"HSE06": 21361.698}, "of_which_Kumagai_Oba_correction_eV": 2.19}], "search": {"charges_tried": [-6, -5, -4, -3, -2, -1, 0, 1, 2], "r2SCAN_relaxations_in_the_small_cell": 502, "r2SCAN_relaxations_in_the_main_cell": 36, "HSE06_relaxations": 33}, "host_crystal": {"lattice": "relaxed in r²SCAN", "primitive_cell_Å": ["3.2908 3.2908 2.9857", "-3.2908 -3.2908 2.9857", "3.2908 -3.2908 -2.9857"], "atoms_Å": ["Hf 0.0000 -1.6454 0.7464", "Hf 3.2908 -1.6454 2.2393", "Si 3.2908 -1.6454 -0.7464", "Si 0.0000 -1.6454 3.7321", "O 3.2908 -2.8605 -1.8219", "O 0.0000 -0.4302 4.8076", "O 1.2151 -1.6454 2.6566", "O 2.0756 -1.6454 0.3291", "O 0.0000 -3.7210 1.1637", "O 3.2908 0.4302 1.8219", "O -1.2151 -1.6454 2.6566", "O 4.5059 -1.6454 0.3291"], "static_permittivity_in_r2SCAN_xx_yy_zz": [11.6, 11.6, 11.6], "supercells": {"small": {"atoms": 96, "nearest_image_Å": 11.1}, "main": {"atoms": 180, "nearest_image_Å": 13.7, "matrix": [[3, 1, 1], [-1, 0, 2], [-2, -3, -2]], "k_point": [0.23, -0.23, 0.25]}, "large": {"atoms": 360, "nearest_image_Å": 15.9}}}, "notes_on_the_results": {"notes_with_values_in_HSE06_unless_they_name_another_method": ["The search of La_Hf–Y_Hf(+1) was cut short, or few of its relaxations ended as this defect, so a lower state may be missing.", "As the cell gives it, La_Hf would also take the charge -3 within 0.3 eV of the conduction band. That isn't counted, as those electrons may be the host's own, and so may those of any level as near to that band.", "La_Hf(-5) has a state in which atoms of the host have left their sites to take the further electrons, which isn't counted. It would lie under the more positive charges for a Fermi level above 7.21 eV.", "La_Hf(-4) has a state in which atoms of the host have left their sites to take the further electrons, which isn't counted. It would lie under the more positive charges for a Fermi level above 7.14 eV.", "As the cell gives it, Y_Hf would also take the charge -3 within 0.3 eV of the conduction band. That isn't counted, as those electrons may be the host's own, and so may those of any level as near to that band.", "Y_Hf(-3) has a state in which atoms of the host have left their sites to take the further electrons, which isn't counted. It would lie under the more positive charges for a Fermi level above 7.15 eV."]}, "run_times": ["search of many r²SCAN relaxations, four at a time, in the small cell, 11 runs (96 atoms): 880 to 4,327 s each on 16 vCPUs (AMD EPYC, Intel Xeon).", "r²SCAN relaxation, in the main cell, 37 runs: 76 to 887 s each on 8 vCPUs (AMD EPYC).", "HSE06 band edges, in the primitive cell (12 atoms): 20 s on 32 vCPUs (AMD EPYC).", "r²SCAN band edges, in the primitive cell, 2 runs (12 atoms): 6 to 15 s each on 32 vCPUs (AMD EPYC).", "HSE06 relaxation, in the main cell, 34 runs: 7 to 63 s each on one H100.", "HSE06 relaxation, in the main cell, which ended unfinished, 4 runs: 50 to 63 s each on one H100.", "r²SCAN relaxation, in the large cell, 7 runs: 5 to 13 s each on one H100.", "PBE0 relaxation, in the main cell, 7 runs: 7 to 22 s each on one H100.", "PBE0 band edges, in the primitive cell (12 atoms): 15 s on 32 vCPUs (AMD EPYC)."]}